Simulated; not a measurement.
{"formula": "CaIn3Bi4", "space_group": "C2/m", "property": "relaxed structure and formation energy", "method": {"name": "r²SCAN+rVV10", "program": "dft"}, "notes": ["A learned potential took the relaxation's first steps, and DFT finished it. No distortion of lower symmetry was looked for, except any that an order of spins or orbitals brings, so the crystal may be unstable against one.", "The values with spin–orbit coupling rest on a further run, with no atom moved. All the others leave it out.", "The hull is built from a list of measured and predicted phases of these elements, in the same method. Most of those were relaxed by a learned potential and then loosely by DFT, which in a few left the potential's cell as it was.", "Without spin–orbit coupling, which lowers free atoms of Tl, Pb, Bi and Po, the cohesive energy is too high.", "The states at the Fermi level are averaged over about 0.1 eV.", "A label such as In1 counts that element's sites, in the structure's order.", "The formation energy is relative to fcc Ca, fcc In and rhombohedral Bi.", "Our list of phases has no other structure of this formula, so none was compared."], "values": {"formation_energy_eV_per_atom": -0.179, "energy_above_hull_meV_per_atom": 101, "cohesive_energy_eV_per_atom": 2.72, "band_gap_eV": 0.0, "states_at_fermi_level_per_eV_per_atom": 0.44, "unenhanced_sommerfeld_coefficient_mJ_per_K2_per_mol_of_atoms": 1.04, "density_g_per_cm3": 8.66, "volume_Å3_per_atom": 29.24, "magnetic_order": "none", "formation_energy_with_spin_orbit_eV_per_atom": -0.178, "band_gap_with_spin_orbit_eV": 0.0, "states_at_fermi_level_with_spin_orbit_per_eV_per_atom": 0.43, "dimensions_of_bonding": 3, "is_polar": false, "nearest_neighbours_Å": {"In–In": 3.32, "Bi–Bi": 3.35, "In–Bi": 3.38, "Ca–Bi": 3.42}, "neighbours": {"Ca": "8 Bi (4 at 3.42, 2 at 3.47 and 2 at 3.48 Å) and 4 In at 3.52 Å [cuboctahedron]", "In1": "4 In at 3.32 Å and 8 Bi (6 at 3.48 and 2 at 3.60 Å) [cuboctahedron]", "In2": "2 In at 3.32 Å, 8 Bi at 3.38 to 3.62 Å and 2 Ca at 3.52 Å [cuboctahedron]", "Bi1": "7 In at 3.38 to 3.53 Å, 4 Bi (2 at 3.42 and 2 at 3.48 Å) and 1 Ca at 3.47 Å [cuboctahedron]", "Bi2": "4 Bi (2 at 3.35 and 2 at 3.42 Å), 3 Ca (2 at 3.42 and 1 at 3.48 Å) and 5 In at 3.46 to 3.62 Å"}, "lowest_mixture_of_other_formulas": [{"formula": "InBi", "space_group": "F-43m", "share_of_atoms": 0.65, "formation_energy_eV_per_atom": -0.04, "structure_is_from": "the Materials Project"}, {"formula": "Ca5In2Bi6", "space_group": "Pbam", "share_of_atoms": 0.325, "formation_energy_eV_per_atom": -0.781, "structure_is_by_analogy": true}, {"formula": "Bi", "share_of_atoms": 0.025}], "energy_above_that_mixture_meV_per_atom": 101}, "structure": {"cell": {"a": 11.103, "b": 4.735, "c": 9.865, "beta": 115.57}, "sites": [["Ca", "2a", 0, 0, 0], ["In", "2c", 0, 0, 0.5], ["In", "4i", 0.4972, 0, 0.2626], ["Bi", "4i", 0.245, 0, 0.3684], ["Bi", "4i", 0.2538, 0, 0.8818]], "relaxed_in": "r²SCAN+rVV10", "before_relaxation": {"source": "a calculated one from the Alexandria database", "space_group": "C2/m", "cell": {"a": 11.193, "b": 4.92, "c": 9.766, "beta": 115.42}, "sites": [["Ca", "2a", 0, 0, 0], ["In", "2c", 0, 0, 0.5], ["In", "4i", 0.498, 0, 0.2613], ["Bi", "4i", 0.2473, 0, 0.3719], ["Bi", "4i", 0.2523, 0, 0.8802]]}}, "notes_on_the_results": {"notes": ["The InBi in the mixture lies 13 meV per atom below a measured form, which is in space group P4/nmm (COD 9008957).", "No moments survive from a start with parallel spins."], "on_the_method": {"known_error": "On compounds with a large volume per atom in our tests, it missed measured formation enthalpies by 0.06 eV per atom and volumes by 1.7% on average. Its competing phases and elements may have used any of our builds. Put on one zero, their energies agreed within 0.13 meV per atom in nine of ten, but about one magnetic run in fifty ended in another state."}}, "run_times": {"relaxation_and_ground_state": ["The learned potential PET-MAD, first guess at the structure, which DFT may not use (8 atoms): 14 s on 4 vCPUs (AMD EPYC).", "r²SCAN+rVV10 single point, 2 runs (8 atoms): 18 s (144 k-points, light settings) and 19 s (50 k-points, spin-polarised) on 4 vCPUs (Intel Xeon).", "r²SCAN+rVV10 single point (8 atoms, 144 k-points, spin-polarised, light settings): 10 s on 16 vCPUs (AMD EPYC).", "r²SCAN+rVV10 relaxation, 2 runs (8 atoms, 9 steps): 23 s (192 k-points) and 33 s (400 k-points) on 16 vCPUs (AMD EPYC).", "r²SCAN+rVV10 single point with band energies (8 atoms, 240 k-points, bands at 298 k-points): 23 s on 16 vCPUs (AMD EPYC).", "r²SCAN+rVV10 single point with density of states (8 atoms, 100 k-points, 800-point k-mesh for the density of states): 17 s on 16 vCPUs (AMD EPYC).", "r²SCAN+rVV10+SOC single point with density of states (8 atoms, 100 k-points, 800-point k-mesh for the density of states): 41 s on 16 vCPUs (AMD EPYC).", "Together these used 43 vCPU-minutes."]}}